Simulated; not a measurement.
{"material": "amorphous Al₃₄La₂₆Hf₂₅Lu₁₅ oxide", "family": "amorphous high-κ oxides", "design": {"base": "Al", "second": "Lu", "second_percent": 15, "third": "Hf", "third_percent": 25, "fourth": "La", "fourth_percent": 26, "nitrogen": 0}, "nominal_atomic_percent": {"Al": 12.95, "Hf": 9.52, "La": 9.9, "Lu": 5.71, "O": 61.9}, "method": "One cell of this glass, which learned potentials quenched from the melt and DFT then relaxed. One cell's values scatter about the glass's. Springs kept the hot anions from pairing. So fast a quench leaves more disorder than a real glass has, and the composition may really crystallise or unmix. VASP then calculated the cells in r²SCAN+rVV10 at one k-point, without spin. A cell counts as relaxed if no force is over 0.15 eV/Å. A learned potential proposes how the ions follow a strain or a field, and directions in which it slides are pinned. That can leave one cell's modulus a fifth too high. The moduli are Voigt's averages, an upper bound. Neighbours are counted within 1.32 times the cation's usual distance to its three nearest anions, and their means are over the cations. The mean bond length averages each kind of bond's median. The formation energy is from the elements' crystals and molecules, whose runs had their own cutoff and k-meshes, with no correction. The electrons' responses are plain r²SCAN's. The spectrum is of independent electrons on a finer mesh, with the empty bands raised by HSE06's shift. Tauc's line is fitted where α is 30,000 to 200,000 per cm, and no gap is given where it ends well below the cells' lowest transitions. The index is at 633 nm, from ε∞ in a finite field, with that spectrum's dispersion.", "check_against_measurements": {"summary": "Against measurements on dense films and bulk glasses of oxides and oxynitrides, this method's mean error, and its root-mean-square error in a change, were: density 1% low and 5% (45 cases); Young's modulus 18% low and 21% (29 cases); index 1% high and 3% (34 cases); dielectric constant κ 3% low and 37% (76 cases); Tauc gap 13% low and 23% (31 cases, and 1 with no value). Over amorphous materials of all sorts, they were 1% high and 2% for 50 bond lengths, and 1% high and 13% for 53 coordination numbers. No formation energy or thermal conductivity was compared.", "properties": {"density": {"bar": "met", "least_change_taken_as_resolved": "12%"}, "Young's modulus": {"bar": "missed, with an error in a change of 21% (23% among films), against a bar of 11% and 64% for predicting no change", "least_change_taken_as_resolved": "26%"}, "refractive index": {"bar": "missed, with an error in a change of 4.1% among films, against a bar of 3.5% and 19% for predicting no change", "least_change_taken_as_resolved": "7%"}, "dielectric constant κ": {"bar": "missed, with an error in a change of 37% (45% among films), against a bar of 15% and 90% for predicting no change", "least_change_taken_as_resolved": "57%"}, "Tauc gap": {"bar": "missed, with an error in a change of 23%, against a bar of 9% and 39% for predicting no change", "least_change_taken_as_resolved": "26%"}, "mean bond length": {"bar": "missed, with an error in a change of 2.7% among films, against a bar of 2% and 22% for predicting no change", "least_change_taken_as_resolved": "4%"}, "mean coordination number": {"bar": "missed, with an error in a change of 13% (15% among films), against a bar of 10% and 69% for predicting no change", "least_change_taken_as_resolved": "17%"}}}, "atoms_in_the_cell": {"Al": 12, "Hf": 9, "La": 10, "Lu": 6, "O": 60}, "density_g_per_cm3": 6.926, "youngs_modulus_gpa": 125.563, "mean_coordination": 6.0, "mean_bond_length_angstrom": 2.197, "formation_energy_ev_per_atom": -3.608, "bulk_modulus_gpa": 115.91, "shear_modulus_gpa": 47.581, "failures": [], "structure_from_the_learned_potential": {"cubic_cell_side_angstrom": 10.881, "positions_angstrom": {"Al": [[4.666, 8.675, 1.904], [9.743, 6.437, 6.243], [6.281, 1.353, 5.459], [6.678, 2.462, 2.932], [2.165, 1.966, 4.836], [7.52, 2.144, 7.715], [7.586, 10.439, 9.175], [1.976, 9.163, 8.928], [4.241, 0.394, 3.356], [8.604, 10.183, 6.537], [6.364, 4.646, 10.46], [7.116, 10.287, 3.639]], "Hf": [[4.208, 4.2, 5.068], [1.409, 4.328, 10.261], [6.257, 5.795, 2.98], [4.162, 7.422, 4.967], [4.244, 6.986, 10.377], [0.903, 2.91, 2.064], [0.211, 1.457, 7.539], [1.737, 0.953, 10.229], [7.605, 8.656, 1.123]], "La": [[2.0, 6.093, 7.304], [1.463, 9.379, 1.912], [4.091, 2.963, 8.335], [1.376, 9.466, 5.667], [9.483, 3.879, 4.621], [9.531, 5.588, 1.145], [9.231, 1.408, 0.463], [5.542, 0.726, 0.195], [6.425, 6.186, 7.172], [4.571, 10.053, 7.433]], "Lu": [[9.787, 0.542, 4.229], [4.025, 3.679, 1.435], [9.768, 7.895, 9.052], [9.496, 8.038, 3.782], [9.267, 4.487, 8.516], [1.883, 6.17, 2.969]], "O": [[7.478, 4.124, 3.024], [7.783, 0.878, 6.418], [8.108, 10.191, 10.803], [0.833, 0.906, 1.245], [0.086, 9.821, 3.766], [5.69, 8.178, 0.456], [6.162, 9.9, 2.19], [5.261, 7.662, 3.239], [7.88, 6.999, 2.393], [5.633, 1.62, 7.15], [8.158, 9.555, 4.98], [4.917, 1.825, 2.419], [4.292, 4.95, 7.005], [0.104, 4.624, 3.118], [5.508, 8.212, 6.304], [10.835, 5.604, 9.655], [8.702, 6.104, 4.895], [4.319, 4.883, 3.12], [2.953, 8.054, 6.519], [2.961, 5.438, 9.593], [9.457, 2.531, 7.582], [7.294, 3.907, 7.641], [0.823, 8.028, 8.317], [5.739, 5.955, 9.408], [2.833, 0.399, 4.447], [1.493, 2.81, 8.728], [8.108, 4.551, 10.374], [3.545, 8.333, 9.119], [5.617, 5.339, 1.057], [0.133, 7.304, 2.365], [5.277, 3.219, 10.435], [0.496, 1.882, 5.394], [10.652, 7.767, 5.659], [5.782, 2.849, 4.652], [8.49, 9.414, 8.085], [8.815, 6.538, 7.759], [2.409, 2.654, 0.362], [7.582, 1.177, 3.897], [8.968, 7.592, 0.039], [10.246, 10.758, 6.433], [5.924, 10.058, 9.113], [2.441, 2.923, 3.376], [1.934, 10.649, 7.852], [10.066, 2.15, 2.901], [3.726, 10.22, 2.006], [3.283, 7.554, 1.226], [1.994, 4.842, 1.283], [3.688, 0.891, 9.602], [8.611, 9.738, 2.574], [5.517, 10.819, 4.61], [3.099, 2.783, 6.049], [1.612, 9.812, 10.493], [2.77, 5.773, 5.0], [7.632, 1.317, 9.258], [10.73, 0.831, 9.402], [7.244, 1.955, 1.31], [2.625, 8.189, 3.83], [10.653, 3.46, 0.399], [10.663, 4.999, 6.62], [5.645, 5.788, 4.976]]}}, "structure_relaxed_by_dft": {"cubic_cell_side_angstrom": 10.851, "positions_angstrom": {"Al": [[4.636, 8.639, 1.897], [9.743, 6.385, 6.243], [6.25, 1.348, 5.467], [6.65, 2.451, 2.952], [2.157, 1.96, 4.798], [7.471, 2.136, 7.696], [7.626, 10.432, 9.151], [1.988, 9.16, 8.859], [4.223, 0.366, 3.335], [8.592, 10.107, 6.539], [6.351, 4.635, 10.432], [7.073, 10.239, 3.691]], "Hf": [[4.195, 4.18, 5.062], [1.404, 4.349, 10.225], [6.241, 5.776, 2.973], [4.181, 7.402, 4.959], [4.252, 6.987, 10.339], [0.892, 2.914, 2.043], [0.217, 1.462, 7.459], [1.688, 0.949, 10.18], [7.578, 8.666, 1.153]], "La": [[1.999, 6.069, 7.263], [1.452, 9.345, 1.873], [4.046, 2.986, 8.346], [1.385, 9.424, 5.631], [9.459, 3.819, 4.642], [9.49, 5.579, 1.176], [9.174, 1.456, 0.47], [5.522, 0.685, 0.19], [6.458, 6.155, 7.146], [4.607, 10.026, 7.379]], "Lu": [[9.747, 0.497, 4.156], [4.012, 3.641, 1.43], [9.83, 7.808, 9.083], [9.468, 7.985, 3.777], [9.267, 4.421, 8.518], [1.898, 6.149, 2.961]], "O": [[7.457, 4.107, 3.014], [7.659, 0.753, 6.496], [8.045, 10.209, 10.813], [0.817, 0.9, 1.226], [0.092, 9.745, 3.717], [5.675, 8.207, 0.45], [6.114, 9.87, 2.247], [5.248, 7.625, 3.216], [7.855, 6.997, 2.425], [5.6, 1.708, 7.14], [8.126, 9.461, 4.992], [4.888, 1.811, 2.442], [4.279, 4.946, 6.986], [0.103, 4.605, 3.124], [5.55, 8.188, 6.27], [10.799, 5.66, 9.649], [8.663, 6.04, 4.927], [4.303, 4.871, 3.115], [3.005, 8.071, 6.503], [2.957, 5.458, 9.557], [9.394, 2.51, 7.415], [7.279, 3.912, 7.65], [0.871, 8.014, 8.206], [5.746, 5.953, 9.378], [2.804, 0.382, 4.407], [1.451, 2.878, 8.671], [8.094, 4.509, 10.376], [3.561, 8.367, 9.107], [5.603, 5.346, 1.047], [0.133, 7.27, 2.335], [5.258, 3.213, 10.407], [0.481, 1.889, 5.323], [10.677, 7.676, 5.61], [5.775, 2.849, 4.649], [8.561, 9.375, 8.115], [8.819, 6.495, 7.756], [2.376, 2.655, 0.328], [7.545, 1.174, 3.955], [8.944, 7.611, 0.093], [10.21, 10.737, 6.369], [5.96, 10.058, 9.053], [2.443, 2.92, 3.347], [1.898, 10.665, 7.804], [10.012, 2.142, 2.846], [3.705, 10.195, 1.955], [3.273, 7.51, 1.219], [1.989, 4.815, 1.277], [3.643, 0.87, 9.583], [8.576, 9.762, 2.6], [5.467, 10.781, 4.639], [3.075, 2.765, 6.032], [1.489, 9.764, 10.403], [2.77, 5.764, 4.993], [7.645, 1.348, 9.252], [10.66, 0.908, 9.337], [7.186, 1.935, 1.336], [2.651, 8.185, 3.809], [10.618, 3.483, 0.379], [10.674, 4.958, 6.636], [5.631, 5.764, 4.963]]}}, "run_times": ["melt and quench on the learned potential PET-MAD-S 1.6 (with VASP's single points, to correct its pressure), 6 runs (97 to 102 atoms): 5,426 to 6,473 s each on 4 vCPUs (AMD EPYC).", "r²SCAN+rVV10 relaxation in VASP, 6 runs (97 to 102 atoms): 920 to 6,415 s each on 16 vCPUs (AMD EPYC, Intel Xeon).", "r²SCAN response to a field in VASP, 4 runs (97 to 102 atoms): 1,838 to 2,781 s each on 16 vCPUs (AMD EPYC, Intel Xeon).", "r²SCAN+rVV10 force constants in VASP, 4 runs (97 to 102 atoms): 1,444 to 3,724 s each on 16 vCPUs (AMD EPYC).", "r²SCAN+rVV10 elastic constants in VASP, 6 runs (97 to 102 atoms): 2,029 to 3,920 s each on 16 vCPUs (AMD EPYC, Intel Xeon).", "HSE06 levels in VASP, 4 runs (97 to 102 atoms): 193 to 536 s each on 16 vCPUs (AMD EPYC).", "r²SCAN optical spectrum in VASP, 4 runs (97 to 102 atoms): 761 to 1,606 s each on 16 vCPUs (AMD EPYC)."]}